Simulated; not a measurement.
{"material": "amorphous SiO₂/largely crystalline HfO₂ with an oxide layer of 75% Nb and 25% Sr", "family": "dipole layers between amorphous silica and largely crystalline hafnia", "design": {"dopant": "Sr", "codopant": "Nb", "share": 75}, "added_cations_1e14_per_cm2": {"Nb": 5.44, "Sr": 1.81}, "method": "Learned potentials made this structure. NEP89 quenched the two films, and PET-MAD relaxed them, and then, with every mass set to 25 u, melted the middle of the stack at 5000 K, held it at 3200 K for 4.5 ps, cooled it to 1400 K in 9 ps and then to 100 K, and relaxed it. r²SCAN at 500 eV (PAW, Γ point, dipole correction) then relaxed it for up to 12 steps, towards 0.12 eV/Å. Atoms tagged 0 stayed where the potentials put them, and those tagged 2 moved as one body. The undoped stacks' and crystalline oxides' values were calculated beforehand in the DFT code, with the same PAW files. A threshold shift is the vacuum step of a blank, which is the same stack with a layer of HfO₂, less this stack's.", "check_against_measurements": "This method missed its check: for six elements, differences between mean shifts were 0.32 V off, where 0.25 was allowed and predicting no change gives 0.44. That supports a large change's direction, and not its size. The other quantities are unchecked. No measured shift was compared for Nb. Measured with Sr alone, in other stacks: the most negative of five caps of unknown dose (Kirsch et al., Applied Physics Letters, 2008), whose shifts were 0.25 to 0.6 V in size (Sivasubramani et al., VLSI Symposium 2007).", "limits": "There is no silicon channel, gate metal or fixed charge, and the layer was put at the interface by hand. The potentials have no explicit long-range electrostatics. PET-MAD's energies favour large dipoles more than r²SCAN's do, so it probably exaggerates differences between layers. The slab's free faces can set its gap. The melt's height is fixed by an assumed volume for each oxide, which the added thickness mostly repeats.", "note": "This is one small glass. Its step scatters from glass to glass by 0.6 to 1.2 V, depending on the layer, so only the mean of many is a prediction. A state's shares are as the DFT code divides it among the atoms, and another division would give other shares.", "zero_of_the_shifts": "The blank only adds HfO₂ to HfO₂, which should shift nothing, yet its vacuum step lies 0.26 ± 0.05 V from that of the stack with no layer, for an unknown cause. So the zero of these shifts is unsure by about that much, and those from the blank were mostly more negative than the measured ones.", "threshold_shift_of_all_cells_V": {"mean": -0.516, "standard_error": 0.071, "cells": 128, "mean_from_the_stack_with_no_layer": -0.252}, "r2SCAN": {"vacuum_step_hafnia_less_silica_eV": -1.214, "slab_gap_eV": 3.008, "highest_filled_state_shares": {"O": 0.93, "Si": 0.07, "Hf": 0.0, "Sr": 0.01, "Nb": 0.0}, "lowest_empty_state_shares": {"O": 0.33, "Si": 0.01, "Hf": 0.02, "Sr": 0.0, "Nb": 0.63}, "threshold_shift_V": -0.33, "largest_force_left_eV_per_angstrom": 0.103, "dopants": {"Nb": {"effective_coordination_number": 4.57, "oxygen_bond_angstrom": 1.924, "share_of_its_oxygens_on_Si": 0.32, "share_of_its_oxygens_on_Hf": 0.44}, "Sr": {"effective_coordination_number": 5.88, "oxygen_bond_angstrom": 2.492, "share_of_its_oxygens_on_Si": 0.31, "share_of_its_oxygens_on_Hf": 0.46}}, "Si_O_Si_bridges": 42, "oxygens_on_one_Si": 11, "O_O_bonds": 0}, "structure_from_the_learned_potentials": {"cell_angstrom": [10.5, 10.5, 30.0], "elements": "O Si Si Si O O O Si O O O O O O O Si O O Si Si O O Si O O Si O O Si O Si O Si O Si O O O Si O O O O O Si Si O O O Si O O O O Si O O Si O O O O O Si O Si O Si Si Si O O O O O Hf O Hf O O Hf Hf Hf Hf Hf O O O Hf O O O O Hf O Hf O O O O O O O O O O O O O Hf O Hf Hf O Hf Hf O O O O Hf Hf O O O Hf O O Hf O Hf Hf Hf O O O Hf O O O O Hf O O Sr Nb O O O O O O Nb Sr O O O Nb Nb O O O Nb O O O Nb O O", "tags": "1110101001101010110001001000111010000111111011110110101010000101001110101111211111112121212222212212122212221221222111112111222111222211221221211111111111111111111111111", "positions_angstrom": [[9.069, 9.398, 13.049], [7.231, 9.037, 10.611], [10.481, 9.727, 12.304], [6.634, 8.382, 7.659], [5.601, 0.576, 12.583], [3.826, 2.789, 8.974], [7.606, 0.089, 10.956], [9.465, 2.589, 8.427], [0.504, 2.255, 7.963], [4.738, 7.985, 20.887], [0.192, 8.776, 10.958], [0.215, 10.23, 7.92], [7.836, 2.066, 12.761], [9.564, 5.928, 6.239], [5.851, 8.739, 11.433], [0.152, 10.073, 6.285], [0.387, 3.438, 11.6], [7.526, 4.626, 11.523], [8.408, 1.641, 5.99], [4.251, 2.934, 7.434], [5.741, 6.997, 7.661], [3.576, 9.17, 12.518], [5.97, 5.375, 7.582], [7.142, 5.053, 6.518], [3.94, 4.271, 13.483], [5.689, 0.572, 6.252], [8.088, 7.968, 7.116], [10.138, 7.206, 8.55], [0.117, 1.962, 10.99], [0.349, 5.252, 13.414], [6.343, 4.317, 10.583], [8.391, 1.663, 7.625], [4.326, 1.995, 10.328], [6.766, 9.087, 9.101], [2.854, 0.858, 6.298], [1.548, 0.157, 5.626], [4.211, 0.313, 5.582], [1.304, 1.206, 10.114], [9.925, 7.486, 10.207], [1.391, 2.771, 17.577], [5.979, 2.446, 10.66], [7.163, 8.675, 14.697], [2.325, 5.152, 11.577], [4.683, 4.481, 7.135], [8.804, 8.785, 14.514], [2.564, 8.75, 13.731], [2.143, 7.213, 14.02], [9.357, 2.211, 9.987], [3.076, 2.492, 6.373], [3.625, 4.261, 11.898], [10.453, 6.106, 10.91], [6.43, 4.784, 9.017], [8.374, 7.867, 10.621], [9.149, 4.119, 8.03], [4.926, 4.904, 14.548], [2.651, 0.53, 7.908], [1.18, 9.521, 13.381], [9.586, 7.378, 7.016], [9.504, 0.503, 5.591], [8.792, 3.213, 5.591], [6.974, 1.133, 5.401], [4.279, 0.364, 10.464], [6.045, 9.573, 6.746], [4.776, 9.928, 11.767], [5.433, 1.809, 7.288], [8.686, 4.574, 6.536], [10.377, 0.825, 12.083], [6.898, 1.277, 11.842], [0.736, 5.03, 11.856], [1.196, 0.878, 8.542], [3.446, 2.691, 11.498], [10.424, 8.464, 6.119], [9.856, 2.792, 18.85], [9.722, 5.466, 16.056], [1.38, 2.711, 20.731], [4.806, 6.876, 19.164], [10.125, 1.316, 22.784], [3.194, 4.176, 20.445], [4.973, 10.484, 20.606], [8.458, 2.691, 21.004], [5.013, 1.465, 19.086], [10.085, 4.155, 20.438], [10.033, 9.256, 20.524], [6.688, 9.302, 20.428], [6.625, 5.095, 24.172], [10.275, 8.104, 18.797], [4.876, 9.047, 24.537], [4.834, 2.728, 20.909], [4.876, 7.679, 23.066], [6.723, 2.774, 19.123], [3.121, 3.845, 22.586], [6.625, 6.563, 22.778], [10.128, 3.844, 22.589], [10.124, 5.094, 24.175], [3.123, 1.316, 22.781], [8.327, 1.461, 19.398], [4.872, 3.798, 24.537], [1.378, 9.044, 24.538], [5.183, 6.483, 14.137], [10.124, 6.564, 22.782], [4.647, 0.087, 17.326], [1.377, 3.797, 24.549], [1.374, 0.987, 24.599], [8.375, 0.99, 24.598], [4.671, 7.772, 16.932], [8.371, 6.242, 24.596], [6.632, 3.843, 22.589], [4.876, 0.988, 24.591], [6.481, 7.977, 18.952], [4.875, 2.429, 23.065], [6.632, 9.092, 22.583], [1.235, 1.425, 19.156], [1.374, 7.679, 23.063], [1.374, 6.24, 24.596], [8.376, 7.681, 23.064], [0.082, 9.305, 17.18], [3.072, 8.385, 18.804], [9.998, 0.205, 18.703], [8.321, 5.159, 20.394], [1.372, 7.926, 20.897], [10.125, 10.341, 24.169], [3.119, 9.551, 20.549], [1.1, 7.658, 16.542], [1.39, 5.256, 20.763], [3.127, 6.564, 22.782], [6.627, 10.344, 24.168], [10.127, 9.093, 22.582], [8.431, 0.014, 20.786], [6.577, 4.19, 20.52], [8.406, 8.003, 20.932], [1.374, 2.432, 23.073], [8.377, 2.433, 23.071], [3.124, 10.34, 24.168], [8.38, 3.798, 24.547], [6.346, 4.183, 14.874], [9.252, 9.653, 15.808], [3.124, 5.093, 24.173], [6.628, 1.315, 22.778], [4.882, 5.355, 20.674], [4.877, 6.241, 24.599], [8.378, 9.047, 24.539], [1.37, 6.661, 19.278], [3.124, 9.092, 22.581], [1.581, 4.774, 16.088], [8.546, 4.026, 13.652], [5.917, 7.518, 15.514], [3.082, 0.674, 19.255], [4.336, 4.942, 16.08], [4.873, 4.841, 11.065], [6.977, 6.346, 16.283], [5.268, 2.674, 17.073], [9.965, 2.74, 15.537], [6.375, 4.118, 16.929], [8.359, 6.527, 18.396], [1.214, 10.448, 20.66], [10.482, 5.313, 18.699], [3.124, 2.258, 15.592], [3.09, 3.475, 16.78], [0.694, 6.309, 15.106], [3.353, 9.266, 15.084], [9.672, 7.426, 14.535], [3.561, 3.104, 18.748], [3.401, 9.407, 16.997], [3.078, 5.706, 18.859], [6.782, 0.274, 18.886], [1.724, 10.372, 17.192], [10.276, 3.774, 16.897], [8.151, 3.805, 17.126], [6.07, 5.263, 18.484]]}, "structure_after_r2SCAN": {"cell_angstrom": [10.5, 10.5, 30.0], "elements": "O Si Si Si O O O Si O O O O O O O Si O O Si Si O O Si O O Si O O Si O Si O Si O Si O O O Si O O O O O Si Si O O O Si O O O O Si O O Si O O O O O Si O Si O Si Si Si O O O O O Hf O Hf O O Hf Hf Hf Hf Hf O O O Hf O O O O Hf O Hf O O O O O O O O O O O O O Hf O Hf Hf O Hf Hf O O O O Hf Hf O O O Hf O O Hf O Hf Hf Hf O O O Hf O O O O Hf O O Sr Nb O O O O O O Nb Sr O O O Nb Nb O O O Nb O O O Nb O O", "tags": "1110101001101010110001001000111010000111111011110110101010000101001110101111211111112121212222212212122212221221222111112111222111222211221221211111111111111111111111111", "positions_angstrom": [[9.027, 9.423, 12.945], [7.238, 9.059, 10.608], [10.448, 9.778, 12.23], [6.634, 8.382, 7.659], [5.579, 0.592, 12.555], [3.826, 2.789, 8.974], [7.586, 0.126, 10.923], [9.465, 2.589, 8.427], [0.504, 2.255, 7.963], [4.65, 8.111, 20.758], [0.175, 8.845, 10.879], [0.215, 10.23, 7.92], [7.815, 2.082, 12.766], [9.564, 5.928, 6.239], [5.864, 8.756, 11.435], [0.152, 10.073, 6.285], [0.39, 3.486, 11.563], [7.53, 4.642, 11.512], [8.408, 1.641, 5.99], [4.251, 2.934, 7.434], [5.741, 6.997, 7.661], [3.546, 9.181, 12.406], [5.97, 5.375, 7.582], [7.142, 5.053, 6.518], [3.917, 4.292, 13.456], [5.689, 0.572, 6.252], [8.088, 7.968, 7.116], [10.138, 7.206, 8.55], [0.117, 2.002, 10.978], [0.362, 5.304, 13.385], [6.345, 4.32, 10.58], [8.391, 1.663, 7.625], [4.332, 2.008, 10.322], [6.766, 9.087, 9.101], [2.854, 0.858, 6.298], [1.548, 0.157, 5.626], [4.211, 0.313, 5.582], [1.299, 1.22, 10.112], [9.921, 7.521, 10.187], [1.356, 2.895, 17.505], [5.981, 2.469, 10.656], [7.17, 8.672, 14.655], [2.331, 5.171, 11.534], [4.683, 4.481, 7.135], [8.792, 8.862, 14.435], [2.538, 8.799, 13.621], [2.161, 7.26, 13.938], [9.35, 2.233, 9.985], [3.076, 2.492, 6.373], [3.617, 4.268, 11.872], [10.469, 6.165, 10.909], [6.43, 4.784, 9.017], [8.374, 7.883, 10.615], [9.149, 4.119, 8.03], [4.942, 4.918, 14.492], [2.651, 0.53, 7.908], [1.145, 9.551, 13.294], [9.586, 7.378, 7.016], [9.504, 0.503, 5.591], [8.792, 3.213, 5.591], [6.974, 1.133, 5.401], [4.298, 0.38, 10.412], [6.045, 9.573, 6.746], [4.776, 9.945, 11.716], [5.433, 1.809, 7.288], [8.686, 4.574, 6.536], [10.348, 0.88, 12.073], [6.886, 1.299, 11.837], [0.745, 5.071, 11.831], [1.196, 0.878, 8.542], [3.444, 2.694, 11.488], [10.424, 8.464, 6.119], [9.792, 2.904, 18.737], [9.707, 5.554, 15.952], [1.271, 2.84, 20.621], [4.722, 6.99, 19.049], [10.023, 1.447, 22.645], [3.104, 4.324, 20.326], [4.878, 10.606, 20.489], [8.309, 2.811, 20.847], [4.897, 1.592, 18.968], [10.007, 4.284, 20.312], [9.927, 9.376, 20.386], [6.584, 9.439, 20.292], [6.523, 5.226, 24.033], [10.19, 8.223, 18.656], [4.774, 9.178, 24.398], [4.797, 2.852, 20.778], [4.775, 7.81, 22.927], [6.64, 2.951, 18.876], [3.019, 3.975, 22.447], [6.523, 6.694, 22.639], [10.026, 3.975, 22.45], [10.023, 5.224, 24.036], [3.021, 1.446, 22.642], [8.235, 1.583, 19.243], [4.77, 3.928, 24.398], [1.276, 9.174, 24.399], [5.248, 6.474, 14.029], [10.022, 6.694, 22.643], [4.522, 0.137, 17.271], [1.275, 3.928, 24.41], [1.272, 1.117, 24.46], [8.273, 1.121, 24.459], [4.59, 7.824, 16.793], [8.269, 6.372, 24.457], [6.53, 3.973, 22.45], [4.774, 1.119, 24.452], [6.381, 8.121, 18.806], [4.774, 2.56, 22.926], [6.53, 9.223, 22.444], [1.128, 1.541, 19.051], [1.272, 7.809, 22.924], [1.272, 6.371, 24.457], [8.274, 7.811, 22.925], [0.031, 9.424, 17.057], [2.995, 8.488, 18.697], [9.889, 0.319, 18.552], [8.235, 5.279, 20.281], [1.271, 8.048, 20.761], [10.023, 10.471, 24.03], [3.027, 9.682, 20.421], [1.141, 7.793, 16.474], [1.298, 5.39, 20.636], [3.025, 6.695, 22.643], [6.525, 10.474, 24.029], [10.025, 9.224, 22.443], [8.335, 0.146, 20.638], [6.488, 4.304, 20.379], [8.307, 8.124, 20.781], [1.272, 2.562, 22.934], [8.275, 2.564, 22.932], [3.022, 10.471, 24.029], [8.278, 3.929, 24.408], [6.317, 4.14, 14.835], [9.239, 9.819, 15.665], [3.022, 5.223, 24.034], [6.527, 1.445, 22.639], [4.8, 5.486, 20.567], [4.775, 6.371, 24.46], [8.276, 9.178, 24.4], [1.288, 6.789, 19.141], [3.022, 9.223, 22.442], [1.582, 4.913, 16.025], [8.53, 4.064, 13.649], [5.898, 7.523, 15.436], [2.985, 0.852, 19.206], [4.336, 5.025, 16.01], [4.871, 4.84, 11.049], [6.933, 6.331, 16.214], [5.11, 2.72, 16.944], [10.025, 2.833, 15.427], [6.322, 4.128, 16.916], [8.272, 6.667, 18.326], [1.102, 10.562, 20.527], [10.392, 5.436, 18.583], [2.98, 2.35, 15.458], [3.06, 3.541, 16.665], [0.721, 6.396, 15.052], [3.283, 9.389, 14.955], [9.706, 7.542, 14.508], [3.504, 3.25, 18.664], [3.308, 9.452, 16.862], [2.998, 5.834, 18.75], [6.671, 0.424, 18.77], [1.675, 10.475, 17.149], [10.233, 3.872, 16.799], [8.118, 3.828, 16.964], [6.015, 5.372, 18.4]]}, "run_times": ["melt and quench of 2 cells with the learned potential PET-MAD, 64 runs (169 atoms): 2,205 to 4,944 s each on 4 vCPUs (AMD EPYC, Intel Xeon).", "r²SCAN relaxation, 128 runs (169 atoms): 111 to 1,099 s each on 16 vCPUs (AMD EPYC, Intel Xeon).", "HSE06 single point, 4 runs (169 atoms): 455 to 618 s each on 16 vCPUs (AMD EPYC)."]}